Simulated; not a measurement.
{"film": "amorphous Y₂O₃", "guest": "La", "method": "Plane-wave PAW DFT in our DFT code, at Γ, in fixed periodic cells with one added atom of the guest. Many starts were proposed by a learned potential, and r²SCAN found every structure here, with a cutoff of 330 eV, coarse grids and a held total spin. Energies are single points at those structures, with a free spin and the program's search for lower electronic states, in r²SCAN, r²SCAN+rVV10 and PBEsol at 570 eV, and in HSE06 and DD-PBE0 at 510 eV. (The cutoffs are smooth, and the program's warnings quote their upper ends, 10% higher.) Another method may prefer another site, spin or path than r²SCAN's. DD-PBE0 is PBE0 with 1/ε∞ of exact exchange, here 0.26. A full shell with a wide gap was tested for a magnetic state only in r²SCAN. There is no spin–orbit coupling, and no thermal or zero-point term. A cell's highest filled and lowest empty Kohn–Sham levels are given where they lie at the guest, shifted for its images, which can put them outside the gap.", "cells": "The film is modelled by 6 periodic cells, with no surface, which were chosen from 12 for a low energy and a wide gap. First the learned potential PET-MAD-S 1.6 quenched them from the melt at a median rate of about 600 K/ps, with springs to keep hot anions from pairing. r²SCAN, in an earlier build of our DFT code, then aged each by keeping whichever of over 100 local disturbances lowered it, and r²SCAN+rVV10 relaxed it to zero stress. This record uses 1 of them. Cell 1 is left out, as its film partly crystallised during the searches.", "check_against_measurements": "We found no measured energy of solution or charge level to check these against. Ten ions' bonds in silica, two silicate glasses and As₂Se₃ were a mean of 3.7% from those in X-ray absorption, and mostly too long, which missed our mark of 3%. The measured ions have compensating charges nearby, which these lack, and six are in a glass of another composition.", "known_errors": "Cells scatter by a median 0.14 eV, and in 10 trials another seed's first search moved the stablest energy by a mean of 0.15 eV (each about 6% of a typical one), and at worst by 0.65 eV. In cells four times as large, 9 energies at charge +1 moved by a mean of 0.02 eV (about 1%), 16 at +2 by 0.10 eV (2%), and 10 at higher charges by 0.25 eV (5%), and at worst by 0.53 eV. About a tenth of charged sites have a potential that is centred away from the guest, and can be further off. VASP's r²SCAN, at the same structures, differed from 21 energies of solution by a mean of 0.04 eV (1.5%). A search twice as hard found a site over 0.1 eV lower for 16 of 81 charges, and ended that much higher for 3. Real films have rarer and deeper sites, and other defects, than a few small cells do, and their density may differ.", "film_alone": {"atoms_in_a_cell": {"O": 63, "Y": 42}, "density_g_per_cm3": 5.19, "r²SCAN_permittivity_at_Γ_as_a_median_of_three_cells": {"static": 17.87, "optical": 3.85}, "gap_at_Γ_eV": {"r²SCAN": 4.22, "r²SCAN+rVV10": 4.15, "PBEsol": 3.64, "HSE06": 5.21, "DD-PBE0": 6.03}}, "definitions": "An energy of solution is that of moving one atom from its own crystal (fcc La, relaxed in each semilocal method on a dense mesh), or from the vacuum, to the lowest site found in a cell. Any electrons go to or from the middle of that method's gap. A real contact sets another Fermi level, and each eV higher adds the charge × 1 eV, so a negative energy needn't mean that the metal dissolves. A charge is the whole cell's, and needn't be the guest's oxidation state. Its images are corrected by Kumagai and Oba's scheme. Charges from 0 to +3 were tried. A learned potential relaxed over 100 starts in a cell, in its voids and its bonds, and at each charge r²SCAN relaxed the lowest few and some others. In cell 2 r²SCAN also started from low sites found there for Rh, Mo and In. The guest replaces no atom, so a slow reaction with the film could end lower. A charge has values only if r²SCAN leaves no loose electron, hole or spin in the film in at least half of the cells, though the film's own bonds may take up or give a pair of electrons. A level under 0 or over the gap lies in a band. Two of the film's atoms count as bonded up to 0.33 Å over their covalent radii's sum, unless both are Si, Ge, B or P and they share two or more N, O or C neighbours. A bond is listed as broken or made only if their distance also changes by over 0.5 Å, and a metal's contacts with metals, Si or Ge aren't listed.", "stablest_charge_at_mid-gap": {"r²SCAN": "+3", "r²SCAN+rVV10": "+3", "PBEsol": "+3", "HSE06": "+3", "DD-PBE0": "+3"}, "its_mean_energy_of_solution_eV": {"from_its_crystal": {"r²SCAN": -5.71, "r²SCAN+rVV10": -6.12, "PBEsol": -5.47}, "from_the_free_atom": {"r²SCAN": -9.64, "r²SCAN+rVV10": -10.33, "PBEsol": -10.21, "HSE06": -9.87, "DD-PBE0": -10.04}}, "references'_moments_μB": {"the_free_atom": {"r²SCAN": 3.0, "r²SCAN+rVV10": 3.0, "PBEsol": 1.0, "HSE06": 1.0, "DD-PBE0": 1.0}}, "methods_agree_on": {"the_sign_from_its_crystal": true, "the_sign_from_the_free_atom": true}, "by_charge": {"+3": {"mean_from_its_crystal_eV": {"r²SCAN": -5.71, "r²SCAN+rVV10": -6.12, "PBEsol": -5.47}, "mean_from_the_free_atom_eV": {"r²SCAN": -9.64, "r²SCAN+rVV10": -10.33, "PBEsol": -10.21, "HSE06": -9.87, "DD-PBE0": -10.04}, "r²SCAN_lowest_sites": {"cell 2": {"from_its_crystal_eV": -5.71, "charge_correction_in_that_eV": 0.69, "film's_bonds_changed": {"broken": {"Y–O": 74}, "made": {"Y–O": 78}}, "neighbours_Å": "O 2.32, O 2.34, O 2.43, O 2.49, O 2.51, O 2.52, O 3.23", "guest's_Bader_charge_e": 2.11, "cell's_moment_μB": 0, "atoms_within_3.6_Å_of_the_guest_xyz": "O -0.76 -1.16 -1.86; O 2.03 1.06 0.46; O -1.29 -1.37 1.54; O -0.83 1.62 1.71; O 1.54 -1.98 -0.05; O -1.31 1.85 -1.10; O 1.53 1.07 -2.64; Y -0.49 3.38 0.45; Y 3.29 -0.82 0.78; Y -0.11 -3.43 0.59"}}}}, "charges_with_no_value": {"0": "In r²SCAN an electron lies in the film, away from the guest, in most or all of the cells.", "+1": "In r²SCAN an electron lies in the film, away from the guest, in most or all of the cells.", "+2": "In r²SCAN an electron lies in the film, away from the guest, in most or all of the cells."}, "run_times": ["the guest's starting places, by geometry alone: 9 s on 4 vCPUs (Intel Xeon).", "relaxations with a learned potential, and not DFT, 8 runs (106 atoms): 5 to 22 s each on one shared H100.", "relaxations at each charge, in r²SCAN at the searches' cutoff, in our DFT code (106 atoms): 842 s on 16 vCPUs (Intel Xeon 6975P-C).", "relaxations at each charge, in r²SCAN at the searches' cutoff, in our DFT code, 2 runs (106 atoms): 2 to 145 s each on 4 vCPUs (AMD EPYC 9755).", "single points in r²SCAN, then r²SCAN+rVV10, then PBEsol, with the search for lower states, in our DFT code, 2 runs (105 to 106 atoms): 120 to 230 s each on 8 vCPUs (AMD EPYC, Intel Xeon).", "single points in HSE06, then DD-PBE0, with the search for lower states, in our DFT code (105 atoms): 14 s on one H200.", "relaxations of the film with the guest taken out, in r²SCAN at the searches' cutoff, in our DFT code (105 atoms): 155 s on 4 vCPUs (AMD EPYC 9755).", "single points in r²SCAN, with the search for lower states, in our DFT code (105 atoms): 98 s on 8 vCPUs (AMD EPYC 9755).", "single points in HSE06, then DD-PBE0, with the search for lower states, in our DFT code (106 atoms): 16 s on one H100.", "the free atom in r²SCAN, in our DFT code (1 atoms): 119 s on 8 vCPUs (AMD EPYC).", "the free atom in r²SCAN+rVV10, in our DFT code (1 atoms): 150 s on 8 vCPUs (AMD EPYC).", "the free atom in PBEsol, in our DFT code (1 atoms): 238 s on 8 vCPUs (AMD EPYC).", "the free atom in HSE06, in our DFT code (1 atoms): 66 s on 8 vCPUs (AMD EPYC).", "the free atom in DD-PBE0, in our DFT code (1 atoms): 142 s on 8 vCPUs (AMD EPYC).", "the guest's own crystal, relaxed in r²SCAN, in our DFT code (1 atoms): 37 s on 8 vCPUs (AMD EPYC).", "the guest's own crystal, relaxed in r²SCAN+rVV10, in our DFT code (1 atoms): 22 s on 8 vCPUs (AMD EPYC).", "the guest's own crystal, relaxed in PBEsol, in our DFT code (1 atoms): 11 s on 8 vCPUs (AMD EPYC)."]}